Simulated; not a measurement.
{"formula": "WFeSn", "space_group": "F-43m", "property": "Mössbauer parameters", "of": {"nucleus": "57Fe"}, "method": {"name": "r²SCAN", "program": "dft", "known_error": "In our tests its isomer shifts missed 37 measured ones by 0.07 mm/s on average, and its splittings were typically a quarter off, but far more in FeSi, FeP and FeSe and where d orbitals are nearly degenerate."}, "notes": ["The parameters are for atoms at rest. Velocities are for the γ ray of 14.41 keV.", "The isomer shift is against α-iron, at room temperature, from the density at the nucleus by a straight line that is fitted to the measured shifts of 37 sites.", "The values leave out spin–orbit coupling.", "The remaining notes are on the crystal's structure and ground state.", "In an intermetallic compound, boride, carbide or silicide of a transition metal, the gap in r²SCAN can be too wide as well as too narrow."], "values": {"sites": {"Fe": {"isomer_shift_mm_per_s": -0.15, "quadrupole_splitting_mm_per_s": 0}}}, "structure": {"cell": {"a": 5.844}, "sites": [["W", "4a", 0, 0, 0], ["Fe", "4c", 0.25, 0.25, 0.25], ["Sn", "4b", 0.5, 0.5, 0.5]], "relaxed_in": "r²SCAN", "starting_structure": "a calculated one from the Open Quantum Materials Database"}, "ground_state": {"method": "r²SCAN", "program": "dft", "energy_above_hull_meV_per_atom": 326, "magnetic_order": "none"}, "notes_on_the_results": {"notes": ["By Löwdin's projections, Fe's d orbitals hold 7.06 electrons. These counts move charge from anions to cations, so they compare only between sites with like neighbours, and to about 0.03 electron."]}, "run_times": {"this_property": ["r²SCAN single point with electric field gradients (3 atoms, 9×9×9 k-mesh): 7 s on 4 vCPUs (Intel Xeon).", "r²SCAN single point (3 atoms, 9×9×9 k-mesh): 6 s on 4 vCPUs (Intel Xeon).", "Together these used 52 vCPU-seconds."]}}